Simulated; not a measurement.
{"formula": "Nb9O21(PO4)", "space_group": "I-4", "property": "point defect", "of": {"defect": "Hf on Nb's site", "site": ["Nb", "8g", 0.1093, 0.2181, -0.0068]}, "method": {"name": "HSE06 supercell at one k-point, with the atoms held where r²SCAN left them after a search in PBEsol, and corrected for its size", "program": "VASP 6.6.1, with our DFT code for the band gap and the permittivities, and pydefect 0.10.1 for the correction"}, "notes": ["VASP then ran HSE06 on four of the defect's structures and on the perfect cell, with the atoms held. Those are the states that were stable in r²SCAN or might become so, with any other spin that lay lowest in PBEsol but that neither of the two could hold, and the hybrid hasn't tested any other charge. The valence-band top is the perfect cell's highest level, moved by r²SCAN's step from its k-point to the true top, and the gap of 3.7 eV is HSE06's by our DFT code.", "Where Hf has a partly filled d or f shell, its levels are less sure, since its structures and spins come from semilocal functionals, and a hybrid too can misplace such a shell.", "Only the nearest neighbours are listed, so longer bonds may be left out.", "In such a compound of Nb, HSE06's gap may be too wide as well as too narrow, and the levels' depths err with it.", "The remaining notes are on the crystal's structure and ground state.", "The gap in r²SCAN is typically 20 to 30% too narrow, by our tests."], "caution": "Some of these results are doubtful; see the notes after them.", "structure": {"cell": {"a": 15.671, "c": 3.823}, "sites": [["Nb", "2a", 0, 0, 0], ["Nb", "8g", 0.1093, 0.2181, -0.0068], ["Nb", "8g", 0.1131, 0.6709, -0.0036], ["P", "2c", 0, 0.5, 0.25], ["O", "2b", 0, 0, 0.5], ["O", "8g", 0.0106, 0.7198, -0.0097], ["O", "8g", 0.0508, 0.4352, 0.469], ["O", "8g", 0.053, 0.116, -0.0023], ["O", "8g", 0.1128, 0.252, 0.4912], ["O", "8g", 0.1554, 0.3553, -0.0095], ["O", "8g", 0.1753, 0.7799, 0.0175]], "relaxed_in": "r²SCAN", "starting_structure": "a measured one from the Crystallography Open Database"}, "values": {"host_band_gap_eV": 3.69, "stable_charges": null, "transition_levels": [{"charges": "+2/-1", "above_valence_band_eV": null, "below_conduction_band_eV": null}]}, "ground_state": {"method": "r²SCAN", "program": "our DFT code", "energy_above_hull_meV_per_atom": 0, "magnetic_order": "none"}, "notes_on_the_results": {"notes": ["By its imaginary polar vibration the perfect crystal would distort at 0 K, and these numbers are for the undistorted form.", "Charges from +3 to −1 were calculated, in a supercell of 105 atoms whose images lie 11.5 Å apart. There, at one mean-value k-point, away from Γ, VASP relaxed 17 defect structures with PBEsol, and then, with r²SCAN, the best at each charge that the defect held. A relaxation stops, often at its first step in the second functional, once it is predicted to gain under 4 meV more in the first or 8 meV in the second, and that gain is counted. One that runs out of steps may have up to 50 meV left. The size correction (after Kumagai and Oba) uses a static permittivity taken as 49 to over 200 by axis. In our DFT code's perturbation theory with r²SCAN a polar vibration is imaginary, at 150i cm⁻¹, so the crystal has no static permittivity of its own, and that vibration is taken as real and very soft. Of three sites it is on the one that is lowest at a charge of −1, by 0.01 and 0.19 eV in PBEsol. Its other charges were started only there, and on another site its levels may differ.", "The study in r²SCAN has these doubts. The closed shell at a charge of +1 came out unstable beside a stable open one, from whose structure it wasn't started. So a lower form or spin of it may have been missed, and its energy and levels aren't settled. The hybrid ran only on its structures, so a level beside a charge of +1 isn't settled here either.", "As the Fermi level rises through the gap, the defect's charge seems to go from +2 to −1. (+2/−1) isn't settled, and came out 1.19 eV above the valence-band top and 2.50 eV below the conduction-band bottom. It takes more than one electron at once (negative U), and there the charge +1 lies 0.56 eV higher and 0 lies 0.55 eV higher.", "Counting from the valence-band top, the study from r²SCAN's energies, in the same gap, has (+2/−1) at 1.17 eV. Not all of that study's levels are settled.", "At a charge of −1, it has 6 O at 1.95 to 2.22 Å, where Nb had 6 O at 1.83 to 2.27 Å. At a charge of +2, with one unpaired electron and 94% of the atoms' spin on two O, it has 6 O at 1.92 to 2.20 Å, where Nb had 5 O at 1.83 to 2.12 Å, and lies 0.4 Å off the site, and one O atom has moved 1.5 Å off its site, and two O have formed a bond of 1.35 Å.", "At a charge of +2, HSE06 leaves a force of 1.1 eV/Å, net of any in the perfect cell, on an atom, so that state might gain up to some tenths of an eV by relaxing.", "Another form of this crystal is 1 meV per atom lower, so this one may be unstable to a distortion that this supercell can't hold."], "on_the_method": {"known_error": "Only two deep acceptors' levels were checked, which were 0.06 and 0.13 eV deeper than measured."}}, "run_times": {"this_property": ["Our DFT code, r²SCAN single point (35 atoms, 24 k-points): 21 s on 4 vCPUs (AMD EPYC).", "Our DFT code, HSE06 single point with band energies (35 atoms, 24 k-points, bands at 4 k-points): 5.2 min on 16 vCPUs (AMD EPYC).", "Our DFT code, r²SCAN single point with band energies (35 atoms, 40 k-points, bands at 4 k-points): 15 s on 16 vCPUs (AMD EPYC).", "Our DFT code, r²SCAN DFPT Γ-point phonons, permittivity and Born charges with their ground state (35 atoms, 40 k-points, further k-points of its own for the field's response): 3.6 min on 16 vCPUs (AMD EPYC).", "pydefect, finite-size charge corrections, 30 runs: 2 to 4 s each on 4 vCPUs (AMD EPYC), summing to 95 s.", "Its runs, timed or not, include those on the perfect crystal, and the semilocal search for the defect's structures."]}}